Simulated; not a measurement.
{"formula": "MoNiP2", "space_group": "Pnma", "property": "Bader charges", "method": {"name": "r²SCAN, with Bader's analysis of the density", "program": "our DFT code", "known_error": "In our tests on over 100 crystals, our DFT code's and VASP's mean charges of an element differed by 0.01 e in the median, and by about 0.3 e at most, in perchlorates, where our DFT code's match a calculation with all the electrons."}, "notes": ["Sites are numbered by element in the order of the structure's list, and are given only where an element's atoms differ by 0.05 e or more.", "A Bader charge is not an oxidation state: in a salt it's usually smaller, and in an alloy it also counts how the atoms share the space.", "Our own script averages the atoms' charges, and gives any maximum of the density on a bond between two like atoms of a non-metal or metalloid to those atoms.", "Electrons between the atoms, as in an electride, count as an atom's unless the density has a maximum there."], "caution": "The crystal's structure or ground state is in some doubt; see the notes after the results.", "structure": {"cell": {"a": 5.468, "b": 3.216, "c": 11.863}, "sites": [["Mo", "4c", 0.0136, 0.25, 0.167], ["Ni", "4c", 0.0218, 0.25, 0.4135], ["P", "4c", 0.1431, 0.25, 0.6934], ["P", "4c", 0.1951, 0.25, 0.9659]], "relaxed_in": "r²SCAN", "starting_structure": "a calculated one from the Alexandria database"}, "values": {"mean_charges_e": {"Mo": 0.94, "Ni": 0.16, "P": -0.55}, "charges_of_unlike_sites_e": {"P1": -0.61, "P2": -0.48}, "mean_basin_volumes_Å3": {"Mo": 12.9, "Ni": 10.1, "P": 14.6}}, "ground_state": {"method": "r²SCAN", "program": "our DFT code", "energy_above_hull_meV_per_atom": 91, "magnetic_order": "none"}, "notes_on_the_results": {"notes": ["The remaining notes are on the crystal's structure and ground state.", "The crystal lies 91 meV per atom above another structure of this formula, one from the Materials Project in space group P6_3/mmc."]}, "run_times": {"this_property": ["Our DFT code, r²SCAN single point with Bader charges (16 atoms, 396 k-points): 35 s on 16 vCPUs (Intel Xeon)."]}}